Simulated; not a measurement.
{"material": "amorphous SiO₂/largely crystalline HfO₂ with an oxide layer of 50% Mg and 50% Rb", "family": "dipole layers between amorphous silica and largely crystalline hafnia", "design": {"dopant": "Rb", "codopant": "Mg", "share": 50}, "added_cations_1e14_per_cm2": {"Mg": 3.63, "Rb": 3.63}, "method": "Learned potentials made this structure. NEP89 quenched the two films, and PET-MAD relaxed them, and then, with every mass set to 25 u, melted the middle of the stack at 5000 K, held it at 3200 K for 4.5 ps, cooled it to 1400 K in 9 ps and then to 100 K, and relaxed it. r²SCAN at 500 eV (PAW, Γ point, dipole correction) then relaxed it for up to 12 steps, towards 0.12 eV/Å. Atoms tagged 0 stayed where the potentials put them, and those tagged 2 moved as one body. The undoped stacks' and crystalline oxides' values were calculated beforehand in the DFT code, with the same PAW files. A threshold shift is the vacuum step of a blank, which is the same stack with a layer of HfO₂, less this stack's.", "check_against_measurements": "This method missed its check: for six elements, differences between mean shifts were 0.32 V off, where 0.25 was allowed and predicting no change gives 0.44. That supports a large change's direction, and not its size. The other quantities are unchecked. No measured shift was compared for Rb.", "limits": "There is no silicon channel, gate metal or fixed charge, and the layer was put at the interface by hand. The potentials have no explicit long-range electrostatics. PET-MAD's energies favour large dipoles more than r²SCAN's do, so it probably exaggerates differences between layers. The slab's free faces can set its gap. The melt's height is fixed by an assumed volume for each oxide, which the added thickness mostly repeats.", "note": "This is one small glass. Its step scatters from glass to glass by 0.6 to 1.2 V, depending on the layer, so only the mean of many is a prediction. A state's shares are as the DFT code divides it among the atoms, and another division would give other shares.", "zero_of_the_shifts": "The blank only adds HfO₂ to HfO₂, which should shift nothing, yet its vacuum step lies 0.26 ± 0.05 V from that of the stack with no layer, for an unknown cause. So the zero of these shifts is unsure by about that much, and those from the blank were mostly more negative than the measured ones.", "threshold_shift_of_all_cells_V": {"mean": -1.329, "standard_error": 0.092, "cells": 126, "mean_from_the_stack_with_no_layer": -1.071}, "r2SCAN": {"vacuum_step_hafnia_less_silica_eV": 0.457, "slab_gap_eV": 3.204, "highest_filled_state_shares": {"O": 0.95, "Si": 0.01, "Hf": 0.03, "Rb": 0.0, "Mg": 0.0}, "lowest_empty_state_shares": {"O": 0.61, "Si": 0.36, "Hf": 0.0, "Rb": 0.01, "Mg": 0.01}, "threshold_shift_V": -2.065, "largest_force_left_eV_per_angstrom": 0.1, "dopants": {"Mg": {"effective_coordination_number": 3.8, "oxygen_bond_angstrom": 1.968, "share_of_its_oxygens_on_Si": 0.67, "share_of_its_oxygens_on_Hf": 0.47}, "Rb": {"effective_coordination_number": 6.58, "oxygen_bond_angstrom": 2.904, "share_of_its_oxygens_on_Si": 0.87, "share_of_its_oxygens_on_Hf": 0.39}}, "Si_O_Si_bridges": 40, "oxygens_on_one_Si": 15, "O_O_bonds": 0}, "structure_from_the_learned_potentials": {"cell_angstrom": [10.5, 10.5, 29.0], "elements": "O O O Si O Si O Si O O O Si Si O Si O Si O O Si O O O Si Si O O O Si Si O Si O Si O Si O Si O Si O O Si O Si O O O O Si O O O O O O O O O O Si O Si O Si O O O O O Si O Hf Hf O Hf O O O O O O Hf O Hf Hf O Hf O Hf O O O O O Hf Hf Hf O O Hf O Hf O O O O Hf Hf O O O Hf O O O Hf O O Hf O O O Hf O O O O O O Hf O Hf O O O Hf O O Hf O O Hf O O Rb Mg O Rb Mg O Mg O Rb O Mg Rb O", "tags": "11101001101000111110100100000011100101010110010010110101001111001000111022211212212212111122111211121212112121212212112221222121211121221212122111111111111111", "positions_angstrom": [[2.679, 5.807, 10.186], [3.824, 4.886, 12.562], [4.463, 0.876, 10.064], [3.048, 6.274, 8.642], [5.904, 6.086, 10.166], [3.704, 4.766, 6.176], [3.866, 1.414, 7.687], [4.145, 2.477, 10.588], [0.283, 2.418, 11.23], [5.513, 8.206, 5.562], [6.035, 8.707, 10.051], [8.765, 9.824, 6.494], [5.03, 0.634, 8.504], [2.208, 0.648, 5.738], [4.945, 3.8, 13.019], [6.302, 4.42, 12.188], [5.667, 7.426, 9.209], [9.495, 0.422, 12.147], [8.612, 1.609, 9.968], [8.962, 6.721, 6.686], [7.145, 8.293, 15.381], [8.94, 5.704, 7.965], [10.147, 10.12, 5.65], [3.578, 8.288, 13.432], [7.987, 1.631, 8.481], [7.657, 6.452, 5.715], [0.04, 3.918, 9.122], [5.44, 9.821, 7.612], [5.764, 9.775, 6.005], [8.961, 4.293, 8.762], [4.421, 2.441, 12.191], [8.282, 10.38, 13.147], [2.628, 2.962, 10.209], [3.611, 1.467, 6.086], [2.461, 5.691, 5.573], [5.83, 7.409, 15.315], [8.666, 0.412, 7.684], [0.235, 5.023, 13.645], [1.766, 6.825, 7.82], [1.144, 0.076, 9.13], [6.324, 6.992, 7.759], [7.894, 4.409, 10.006], [2.656, 5.743, 11.838], [6.371, 1.542, 8.554], [6.106, 6.777, 6.154], [9.054, 9.102, 13.81], [8.414, 3.063, 7.832], [5.112, 5.533, 5.75], [1.002, 1.616, 8.784], [1.471, 6.856, 6.211], [8.073, 0.765, 14.503], [1.34, 9.944, 10.494], [4.819, 0.511, 5.41], [5.0, 7.677, 13.909], [8.879, 8.308, 7.09], [5.25, 3.514, 9.982], [3.632, 4.993, 7.797], [3.628, 3.132, 5.764], [3.814, 9.642, 12.648], [0.242, 3.522, 14.247], [9.241, 1.864, 11.458], [8.107, 3.798, 15.305], [1.202, 9.896, 6.156], [1.726, 8.403, 5.677], [6.358, 4.588, 10.525], [1.096, 9.805, 7.761], [4.09, 7.516, 8.84], [7.354, 10.024, 5.678], [9.325, 5.582, 13.112], [8.4, 2.725, 12.444], [1.015, 2.843, 9.875], [10.402, 6.494, 5.944], [4.121, 9.359, 23.156], [9.378, 9.354, 23.168], [5.268, 0.606, 23.59], [2.992, 9.075, 19.489], [2.801, 7.246, 12.431], [0.341, 2.354, 21.772], [5.264, 0.462, 16.186], [5.593, 5.858, 21.771], [5.264, 4.109, 23.585], [3.94, 7.193, 19.258], [4.117, 5.855, 23.156], [8.124, 2.354, 21.585], [8.593, 9.638, 15.782], [1.459, 0.606, 22.054], [7.065, 2.567, 17.671], [3.757, 9.744, 16.394], [2.328, 0.526, 16.074], [8.13, 5.895, 19.372], [0.344, 9.356, 21.773], [8.119, 5.858, 21.585], [2.054, 0.424, 19.847], [1.837, 6.106, 17.432], [9.285, 4.23, 19.149], [1.453, 7.605, 22.05], [6.569, 4.225, 16.278], [2.686, 2.298, 19.388], [10.269, 8.666, 16.369], [2.827, 0.611, 23.529], [0.769, 0.357, 17.492], [0.021, 7.6, 23.583], [2.342, 6.038, 19.326], [5.263, 7.606, 23.587], [6.851, 4.093, 20.024], [7.044, 0.714, 19.859], [8.082, 0.606, 23.547], [5.921, 0.84, 18.009], [4.118, 2.355, 23.158], [4.529, 9.814, 18.435], [2.866, 5.852, 21.567], [9.913, 10.479, 19.001], [1.455, 4.104, 22.051], [2.872, 9.367, 21.568], [6.198, 5.85, 15.189], [5.599, 9.359, 21.777], [8.081, 2.723, 19.451], [2.122, 8.999, 17.638], [2.824, 4.107, 23.524], [9.375, 2.352, 23.168], [0.338, 5.853, 21.768], [7.497, 9.81, 17.644], [8.078, 7.606, 23.542], [6.709, 4.106, 22.067], [0.02, 4.103, 23.586], [6.972, 10.125, 12.314], [2.871, 2.354, 21.567], [6.844, 5.662, 17.792], [2.824, 7.608, 23.519], [9.866, 0.852, 16.236], [8.419, 9.278, 19.376], [1.341, 2.188, 17.982], [9.373, 5.852, 23.167], [6.836, 7.62, 19.911], [8.077, 4.105, 23.541], [8.127, 9.364, 21.586], [1.29, 7.467, 16.099], [0.025, 0.603, 23.588], [1.486, 7.675, 19.981], [6.713, 0.607, 22.071], [0.88, 6.129, 14.707], [5.598, 2.356, 21.778], [6.708, 7.607, 22.068], [9.228, 7.49, 18.985], [4.847, 7.804, 16.55], [1.672, 0.822, 13.276], [7.979, 4.28, 13.404], [1.969, 4.137, 19.907], [7.328, 7.36, 12.433], [5.326, 9.913, 11.463], [4.41, 2.162, 18.523], [5.644, 7.35, 18.33], [2.707, 8.479, 14.852], [0.112, 7.971, 11.885], [5.258, 3.533, 14.547], [9.312, 2.292, 14.997], [2.534, 3.486, 15.862], [1.243, 5.128, 12.284]]}, "structure_after_r2SCAN": {"cell_angstrom": [10.5, 10.5, 29.0], "elements": "O O O Si O Si O Si O O O Si Si O Si O Si O O Si O O O Si Si O O O Si Si O Si O Si O Si O Si O Si O O Si O Si O O O O Si O O O O O O O O O O Si O Si O Si O O O O O Si O Hf Hf O Hf O O O O O O Hf O Hf Hf O Hf O Hf O O O O O Hf Hf Hf O O Hf O Hf O O O O Hf Hf O O O Hf O O O Hf O O Hf O O O Hf O O O O O O Hf O Hf O O O Hf O O Hf O O Hf O O Rb Mg O Rb Mg O Mg O Rb O Mg Rb O", "tags": "11101001101000111110100100000011100101010110010010110101001111001000111022211212212212111122111211121212112121212212112221222121211121221212122111111111111111", "positions_angstrom": [[2.673, 5.726, 10.124], [3.751, 4.818, 12.537], [4.453, 0.847, 10.048], [3.048, 6.274, 8.642], [5.861, 6.037, 10.134], [3.704, 4.766, 6.176], [3.866, 1.414, 7.687], [4.13, 2.442, 10.563], [0.276, 2.426, 11.214], [5.513, 8.206, 5.562], [6.06, 8.673, 10.02], [8.765, 9.824, 6.494], [5.03, 0.634, 8.504], [2.208, 0.648, 5.738], [4.888, 3.753, 12.989], [6.237, 4.369, 12.155], [5.661, 7.393, 9.208], [9.542, 0.446, 12.111], [8.619, 1.614, 9.954], [8.962, 6.721, 6.686], [7.12, 8.173, 15.075], [8.94, 5.704, 7.965], [10.147, 10.12, 5.65], [3.572, 8.148, 13.292], [7.987, 1.631, 8.481], [7.657, 6.452, 5.715], [0.04, 3.918, 9.122], [5.44, 9.821, 7.612], [5.764, 9.775, 6.005], [8.961, 4.293, 8.762], [4.399, 2.389, 12.158], [8.308, 10.313, 13.018], [2.625, 2.928, 10.179], [3.611, 1.467, 6.086], [2.461, 5.691, 5.573], [5.865, 7.2, 15.06], [8.666, 0.412, 7.684], [0.203, 4.912, 13.491], [1.766, 6.825, 7.82], [1.194, 0.094, 9.121], [6.324, 6.992, 7.759], [7.868, 4.406, 9.984], [2.605, 5.661, 11.765], [6.371, 1.542, 8.554], [6.106, 6.777, 6.154], [9.086, 9.013, 13.615], [8.414, 3.063, 7.832], [5.112, 5.533, 5.75], [0.985, 1.621, 8.766], [1.471, 6.856, 6.211], [8.017, 0.634, 14.39], [1.465, 9.963, 10.472], [4.819, 0.511, 5.41], [4.974, 7.429, 13.675], [8.879, 8.308, 7.09], [5.225, 3.476, 9.942], [3.632, 4.993, 7.797], [3.628, 3.132, 5.764], [3.845, 9.542, 12.595], [0.204, 3.41, 14.08], [9.234, 1.884, 11.451], [8.103, 3.643, 15.228], [1.202, 9.896, 6.156], [1.726, 8.403, 5.677], [6.325, 4.544, 10.505], [1.096, 9.805, 7.761], [4.09, 7.516, 8.84], [7.354, 10.024, 5.678], [9.304, 5.513, 12.981], [8.35, 2.733, 12.409], [1.01, 2.845, 9.873], [10.402, 6.494, 5.944], [4.117, 9.136, 22.908], [9.374, 9.131, 22.92], [5.264, 0.383, 23.342], [2.983, 8.853, 19.258], [2.725, 7.186, 12.277], [0.337, 2.131, 21.523], [5.286, 0.227, 15.945], [5.589, 5.635, 21.522], [5.26, 3.886, 23.337], [3.948, 6.993, 19.014], [4.113, 5.632, 22.907], [8.12, 2.131, 21.337], [8.581, 9.475, 15.612], [1.455, 0.383, 21.805], [7.038, 2.362, 17.451], [3.764, 9.55, 16.192], [2.355, 0.357, 15.925], [8.12, 5.69, 19.15], [0.34, 9.133, 21.524], [8.115, 5.634, 21.336], [2.037, 0.2, 19.568], [1.843, 5.908, 17.224], [9.251, 4.029, 18.855], [1.449, 7.382, 21.801], [6.539, 4.055, 16.146], [2.669, 2.088, 19.155], [10.227, 8.459, 16.182], [2.823, 0.388, 23.28], [0.768, 0.169, 17.318], [0.017, 7.377, 23.335], [2.368, 5.819, 19.114], [5.259, 7.383, 23.338], [6.85, 3.874, 19.776], [7.013, 0.491, 19.614], [8.078, 0.383, 23.298], [5.908, 0.639, 17.773], [4.114, 2.132, 22.909], [4.53, 9.601, 18.206], [2.862, 5.629, 21.318], [9.849, 10.327, 18.786], [1.451, 3.881, 21.802], [2.868, 9.144, 21.32], [6.38, 5.678, 14.892], [5.595, 9.136, 21.528], [8.09, 2.503, 19.214], [2.104, 8.787, 17.414], [2.82, 3.884, 23.276], [9.371, 2.128, 22.919], [0.334, 5.63, 21.519], [7.475, 9.583, 17.419], [8.074, 7.384, 23.293], [6.705, 3.884, 21.819], [0.016, 3.88, 23.337], [7.046, 10.106, 12.108], [2.867, 2.131, 21.319], [6.783, 5.499, 17.584], [2.82, 7.385, 23.27], [9.895, 0.669, 16.026], [8.398, 9.072, 19.165], [1.278, 2.007, 17.793], [9.369, 5.629, 22.918], [6.827, 7.421, 19.673], [8.073, 3.882, 23.293], [8.123, 9.141, 21.337], [1.28, 7.306, 15.944], [0.021, 0.38, 23.34], [1.493, 7.452, 19.731], [6.709, 0.384, 21.822], [0.903, 5.986, 14.528], [5.594, 2.133, 21.529], [6.704, 7.384, 21.82], [9.222, 7.287, 18.786], [4.871, 7.56, 16.296], [1.719, 0.771, 13.221], [7.915, 4.3, 13.402], [1.968, 3.92, 19.663], [7.386, 7.322, 12.285], [5.338, 9.867, 11.434], [4.371, 1.951, 18.25], [5.645, 7.188, 18.097], [2.704, 8.304, 14.697], [0.089, 7.913, 11.663], [5.152, 3.451, 14.521], [9.29, 2.153, 14.854], [2.397, 3.427, 15.758], [1.184, 5.022, 12.112]]}, "run_times": ["melt and quench of 2 cells with the learned potential PET-MAD, 64 runs (158 atoms): 4,064 to 5,571 s each on 4 vCPUs (AMD EPYC).", "r²SCAN relaxation, 126 runs (158 atoms): 115 to 1,168 s each on 16 vCPUs (AMD EPYC, Intel Xeon).", "HSE06 single point, 4 runs (158 atoms): 514 to 966 s each on 16 vCPUs (AMD EPYC, Intel Xeon)."]}